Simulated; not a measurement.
{"formula": "LiTaO3", "space_group": "R-3c", "property": "spin–orbit splittings at the band edges", "method": {"name": "r²SCAN with spin–orbit coupling", "program": "dft", "known_error": "In our tests on 11 semiconductors with no atom heavier than tellurium, r²SCAN's split-off energies were typically 5% under the measured ones (in Carrier and Wei, arXiv:cond-mat/0403409), while its gaps are usually too narrow, and its spin splittings have had only one test against measurement (Sakano et al., arXiv:1205.3005)."}, "notes": ["The bands, and so the gap, were made self-consistent with spin–orbit coupling, with no atom moved.", "The crystal has an inversion, which with time reversal keeps every level twofold, so no band's spins are split.", "Coordinates of k are in the reciprocal axes of the conventional cell.", "The remaining notes are on the crystal's structure and ground state.", "In a wide-gap oxide of Ti, V, Nb, Ta, Mo or W, the gap in r²SCAN is typically 0 to 15% below the measured edge of absorption, by our tests."], "values": {"r²SCAN_gap_without_the_coupling_eV": 3.78, "r²SCAN_gap_with_the_coupling_eV": 3.69, "valence_top_at": "near k = (0.15, 0.15, 0.02)", "conduction_bottom_at": "Γ", "valence_spin_splitting_meV": 0, "valence_spin_splitting_coefficient_α_eV_Å": 0, "conduction_spin_splitting_meV": 0, "conduction_spin_splitting_coefficient_α_eV_Å": 0}, "measured": ["Measured on LiTaO3 (R3c): band gap 4.7 eV.", "Measured on LiTaO3 (R3c): band gap 4.53 eV (powder, diffuse reflectance).", "Measured on LiTaO3 (R3c): band gap 4.8 eV (powder, UV-vis diffuse reflectance)."], "structure": {"cell": {"a": 5.181, "c": 13.685}, "sites": [["Li", "6a", 0, 0, 0.25], ["Ta", "6b", 0, 0, 0], ["O", "18e", 0.379, 0, 0.25]], "relaxed_in": "r²SCAN", "starting_structure": "a calculated one from the Open Quantum Materials Database"}, "ground_state": {"method": "r²SCAN", "program": "dft", "energy_above_hull_meV_per_atom": 17, "magnetic_order": "none"}, "notes_on_the_results": {"notes": ["Without the coupling, neither edge is a threefold level that lies clear of the other bands, so no split-off energy is given.", "The remaining notes are on the crystal's structure and ground state.", "The crystal lies 17 meV per atom above another structure of this formula, a measured one (COD 2101846) in space group R3c."]}, "run_times": {"this_property": ["r²SCAN+SOC single point with band energies (10 atoms, 108 k-points, with a search for the band edges over many further k-points): 4 s on 16 vCPUs (AMD EPYC)."]}}